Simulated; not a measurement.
{"formula": "GdNpPO", "space_group": "Pmc2_1", "property": "relaxed structure and formation energy", "method": {"name": "r²SCAN", "program": "dft", "known_error": "On compounds of Pa to Cm in our tests, with or without rVV10, it missed over 50 measured formation enthalpies by 0.07 to 0.08 eV per atom and 147 volumes by 2.2% on average."}, "notes": ["The values with spin–orbit coupling rest on a further run, with no atom moved and the spins started along c. All the others leave it out. With Pa to Cm we haven't tested the coupling's effect on the formation energy against measurement, and it can differ much between functionals and between programs.", "The hull is built from a list of measured and predicted phases of these elements, in the same method. Most of those were relaxed by a learned potential and then loosely by DFT, which in a few left the potential's cell as it was.", "In our tests the cohesive energies of Th to Cm missed by up to 1 eV per atom.", "Our list of phases has no other structure of this formula, so none was compared.", "A partly filled 5f shell has several states in r²SCAN, and a calculation can end in one that is up to 0.1 eV per atom above the lowest, with another gap and another ranking of the magnetic orders.", "The moments on neptunium are the spins alone, without the orbital moment, which opposes the spin and is usually as large or larger. The real moments on neptunium, and their order, may be quite different, or they may vanish.", "Neptunium has no stable isotope, so this crystal is radioactive.", "Its two gaps alone don't show whether spin–orbit coupling has inverted the bands.", "r²SCAN can choose the wrong magnetic order, or give one to a crystal that really has none."], "caution": "Some of these results are doubtful; see the notes after them.", "structure": {"cell": {"a": 4.194, "b": 7.749, "c": 5.779}, "sites": [["Gd", "2a", 0, 0.1221, 0], ["Np", "2b", 0.5, 0.298, 0.4539], ["P", "2b", 0.5, 0.3438, 0.9529], ["O", "2a", 0, 0.1691, 0.3929]], "relaxed_in": "r²SCAN", "before_relaxation": {"source": "a calculated one from the Open Quantum Materials Database", "space_group": "Pmc2_1", "cell": {"a": 4.268, "b": 7.661, "c": 5.906}, "sites": [["Gd", "2a", 0, 0.1184, 0], ["Np", "2b", 0.5, 0.3048, 0.439], ["P", "2b", 0.5, 0.3299, 0.9359], ["O", "2a", 0, 0.1667, 0.3782]]}}, "values": {"formation_energy_eV_per_atom": -2.064, "energy_above_hull_meV_per_atom": 277, "cohesive_energy_eV_per_atom": 5.72, "band_gap_eV": 0.16, "gap_is_direct": false, "least_direct_gap_eV": 0.19, "density_g_per_cm3": 7.8, "volume_Å3_per_atom": 23.47, "magnetic_order": "antiferromagnetic", "kind_of_order_is_decided_in_this_method": true, "net_moment_μB_per_formula_unit": 0.0, "formation_energy_with_spin_orbit_eV_per_atom": -2.027, "band_gap_with_spin_orbit_eV": 0.07, "dimensions_of_bonding": 3, "is_polar": true, "nearest_neighbours_Å": {"Gd–O": 2.3, "Np–O": 2.35, "Gd–P": 2.72}, "neighbours": {"Gd": "2 O at 2.30 and 2.34 Å (114° apart), 2 P at 2.72 Å and 2 Gd at 3.45 Å [GdO₂P₂, with angles of 90, 101, 114 and 126°]", "Np": "2 O at 2.35 Å (126° apart) and 3 P (1 at 2.78, 1 at 2.91 and 1 at 2.92 Å) [NpO₂P₃ trigonal bipyramid]", "P": "2 Gd at 2.72 Å and 3 Np (1 at 2.78, 1 at 2.91 and 1 at 2.92 Å)", "O": "2 Gd at 2.30 and 2.34 Å and 2 Np at 2.35 Å"}, "shortest_distances_of_other_pairs_Å": {"Gd–Np": 3.62}, "lowest_mixture_of_other_formulas": [{"formula": "Gd2O3", "space_group": "Ia-3", "share_of_atoms": 0.417, "formation_energy_eV_per_atom": -3.722, "structure_is_from": "the Materials Project"}, {"formula": "NpP", "space_group": "Fm-3m", "share_of_atoms": 0.333, "formation_energy_eV_per_atom": -1.476, "structure_is_from": "the Materials Project"}, {"formula": "GdP", "space_group": "Fm-3m", "share_of_atoms": 0.167, "formation_energy_eV_per_atom": -1.79, "structure_is_from": "the Materials Project"}, {"formula": "Np", "share_of_atoms": 0.083}], "energy_above_that_mixture_meV_per_atom": 277}, "notes_on_the_results": {"notes": ["DFT reaches this structure both by itself and after a learned potential has taken the relaxation's first steps. No distortion of lower symmetry was looked for, except any that an order of spins or orbitals brings, so the crystal may be unstable against one.", "Through its 2 P and 2 O, Gd shares edges with 2 Np, and corners with 4 Gd (Gd–O/P–Gd 96 to 101°) and 6 Np. Through its 3 P and 2 O, Np shares edges with 2 Gd and 2 Np, and corners with 6 Gd and 4 Np (Np–O/P–Np 126 to 166°).", "The formation energy is relative to ferromagnetic hcp Gd, α-Np, black P (measured enthalpies usually start from red P or else from white P, which lies higher) and O₂ molecules.", "In its magnetic order, a distortion shifts atoms by up to 0.02 Å, which is averaged out in the structure that is given.", "Its gap is called direct or indirect in the zone of the magnetic cell, which is twice as large as the crystal's primitive cell and folds its bands. r²SCAN puts the filled 5f levels of neptunium too high and the empty ones too low, so the real gap may be much wider than r²SCAN's."]}, "run_times": {"relaxation_and_ground_state": ["The learned potential PET-OMat, first guess at the structure, which DFT may not use (8 atoms): 8 s on 4 vCPUs (Intel Xeon).", "r²SCAN single point, 5 runs (8 atoms, spin-polarised): from 85 s (48 k-points) to 4.1 min (240 k-points, light settings) on 4 vCPUs (Intel Xeon), summing to 14 min.", "r²SCAN single point, 20 runs (spin-polarised): from 43 s (8 atoms, 240 k-points, light settings) to 4.8 min (16 atoms, 128 k-points, light settings) on 16 vCPUs, summing to 36 min.", "r²SCAN relaxation, 4 runs (spin-polarised): from 1.9 min (8 atoms, 80 k-points, 7 steps) to 6.1 min (8 atoms, 240 k-points, 11 steps) on 16 vCPUs (Intel Xeon), summing to 15 min.", "r²SCAN single point with band energies, 3 runs (16 atoms, spin-polarised): from 71 s (36 k-points, bands at 10 k-points) to 2.6 min (120 k-points, bands at 120 k-points) on 16 vCPUs (Intel Xeon), summing to 5.7 min.", "r²SCAN+SOC single point with band energies, 2 runs (16 atoms, 36 k-points): 9.4 min (bands at 10 k-points) and 29 min (with a search for the band edges over many further k-points) on 16 vCPUs (Intel Xeon).", "Together these used 26 vCPU-hours."]}}